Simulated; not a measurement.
{"formula": "Ca5Rh19P12", "space_group": "P-62m", "property": "Bader charges", "method": {"name": "r²SCAN, with Bader's analysis of the density", "program": "our DFT code", "known_error": "In our tests on over 100 crystals, our DFT code's and VASP's mean charges of an element differed by 0.01 e in the median, and by about 0.3 e at most, in perchlorates, where our DFT code's match a calculation with all the electrons."}, "notes": ["Sites are numbered by element in the order of the structure's list, and are given only where an element's atoms differ by 0.05 e or more.", "A Bader charge is not an oxidation state: in a salt it's usually smaller, and in an alloy it also counts how the atoms share the space.", "Our own script averages the atoms' charges, and gives any maximum of the density on a bond between two like atoms of a non-metal or metalloid to those atoms.", "Electrons between the atoms, as in an electride, count as an atom's unless the density has a maximum there."], "values": {"mean_charges_e": {"Ca": 1.4, "Rh": -0.22, "P": -0.24}, "charges_of_unlike_sites_e": {"Rh1": -0.76, "Rh2": 0.02, "Rh3": -0.22, "Rh4": -0.24, "Rh5": -0.22, "P1": -0.25, "P2": -0.35, "P3": -0.18}, "mean_basin_volumes_Å3": {"Ca": 12.0, "Rh": 16.0, "P": 14.4}}, "structure": {"cell": {"a": 12.598, "c": 3.9}, "sites": [["Ca", "2c", "1/3", "2/3", 0], ["Ca", "3g", 0.1836, 0, 0.5], ["Rh", "1a", 0, 0, 0], ["Rh", "3f", 0.5459, 0, 0], ["Rh", "3g", 0.7159, 0, 0.5], ["Rh", "6j", 0.1808, 0.8039, 0], ["Rh", "6k", 0.1295, 0.4887, 0.5], ["P", "3f", 0.3658, 0, 0], ["P", "3f", 0.8188, 0, 0], ["P", "6k", 0.1681, 0.6861, 0.5]], "relaxed_in": "r²SCAN", "starting_structure": "a measured one from the Crystallography Open Database"}, "ground_state": {"method": "r²SCAN", "program": "our DFT code", "energy_above_hull_meV_per_atom": 0, "magnetic_order": "none"}, "run_times": {"this_property": ["Our DFT code, r²SCAN single point with Bader charges (36 atoms, 208 k-points): 63 s on 16 vCPUs (AMD EPYC)."]}}